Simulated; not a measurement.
{"formula": "C16H14Ag4I5N", "space_group": "Pc", "property": "orbital make-up of the electronic states", "method": {"name": "r²SCAN+rVV10, with Löwdin's projections of the states", "program": "our DFT code", "known_error": "In our tests on 61 crystals, our DFT code and VASP agreed within 0.05 eV on a centre and 1 point on a share nine times in ten, but another choice of orbitals often changes a share by 10 to 60% of itself, and typically moves a centre by 0.1 eV, or by 0.3 for an early metal's d and 0.7 for a metal's p."}, "notes": ["Our DFT code projects the states on free atoms' orbitals, made orthogonal by Löwdin's method, and our own script averages over energy, so counts and shares are approximate.", "A shell's centre is the mean energy of the middle 80% of its filled states, over all its element's atoms, and its marks are the means around their 10% and 90% points. Its count includes its share of the bonds, so a formally empty shell has one too.", "What a shell has below the lowest energy that is counted, as in the 2s bands of N, O and F, is left out, so its count can be short.", "Energies are from the valence-band top, and states are counted down to −12 eV. A shell may have gaps between its marks, so its centre is a mean and needn't be a level. Weight in a distant band can pull a mark far out, and the centre too.", "The shares of the highest filled and the lowest empty state are means over any states that are degenerate with them. Those within 0.3 eV can differ, since a flatter band nearby can outweigh that state.", "The rest of the states lies in shells that aren't named, such as most elements' outer s, or in no orbital, as between the atoms. Most metals' empty p shells aren't projected on, so their neighbours' counts and shares take in part of that weight.", "These states are calculated without spin–orbit coupling, which would split I 5p.", "The remaining notes are on the crystal's structure and ground state.", "r²SCAN+rVV10 puts Cu's and Ag's filled d levels too high, so such a compound's gap is typically 0.6 to 1.1 eV too narrow, and can close.", "With spin–orbit coupling a gap in r²SCAN+rVV10 is usually too narrow, so it needn't be nearer the real one than the gap without."], "caution": "The crystal's structure or ground state is in some doubt; see the notes after the results.", "structure": {"cell": {"a": 12.875, "b": 4.509, "c": 21.75, "beta": 112.34}, "sites": [["Ag", "2a", 0, -0.026, 0], ["Ag", "2a", 0.0705, 0.4705, 0.9325], ["Ag", "2a", 0.1215, 0.4947, 0.1486], ["Ag", "2a", 0.1589, 0.0202, 0.2468], ["C", "2a", 0.421, -0.022, 0.9382], ["C", "2a", 0.4272, 0.2314, 0.4865], ["C", "2a", 0.4797, 0.0128, 0.2115], ["C", "2a", 0.4965, 0.1832, 0.6676], ["C", "2a", 0.5181, 0.07, 0.93], ["C", "2a", 0.5307, 0.3507, 0.5266], ["C", "2a", 0.5376, 0.4131, 0.0769], ["C", "2a", 0.5669, 0.0899, 0.2717], ["C", "2a", 0.6027, 0.313, 0.6841], ["C", "2a", 0.6215, 0.049, 0.4698], ["C", "2a", 0.6278, 0.2596, 0.5178], ["C", "2a", 0.6714, 0.0326, 0.7881], ["C", "2a", 0.6919, 0.2378, 0.7449], ["C", "2a", 0.7256, 0.36, 0.1593], ["C", "2a", 0.7981, 0.3675, 0.7604], ["C", "2a", 0.8149, 0.4312, 0.2177], ["N", "2a", 0.6243, 0.5165, 0.6429], ["H", "2a", 0.3402, 0.0701, 0.9072], ["H", "2a", 0.3511, 0.3029, 0.4925], ["H", "2a", 0.3973, 0.1105, 0.1992], ["H", "2a", 0.4273, 0.2352, 0.6216], ["H", "2a", 0.4574, 0.3806, 0.082], ["H", "2a", 0.5131, 0.2367, 0.893], ["H", "2a", 0.5506, 0.2462, 0.3049], ["H", "2a", 0.562, 0.2014, 0.0624], ["H", "2a", 0.6976, 0.0214, 0.9638], ["H", "2a", 0.7091, 0.3536, 0.5476], ["H", "2a", 0.7402, -0.0249, 0.834], ["H", "2a", 0.7342, 0.2025, 0.1239], ["H", "2a", 0.8662, 0.3066, 0.8063], ["H", "2a", 0.8953, 0.3257, 0.2283], ["I", "2a", 0.08, 0.0432, 0.355], ["I", "2a", 0.2155, 0.26, 0.0602], ["I", "2a", 0.3036, 0.4813, 0.7763], ["I", "2a", 0.8531, 0.5025, 0.443], ["I", "2a", 0.9616, 0.0482, 0.6293]], "relaxed_in": "r²SCAN+rVV10", "starting_structure": "a measured one from the Crystallography Open Database"}, "values": {"filled_shells": {"Ag 4d": {"electrons_per_atom": 9.9, "centre_eV": -3.0, "lower_mark_eV": -3.9, "upper_mark_eV": -1.3}, "C 2p": {"electrons_per_atom": 2.7, "centre_eV": -5.6, "lower_mark_eV": -9.7, "upper_mark_eV": -2.0}, "N 2p": {"electrons_per_atom": 2.6, "centre_eV": -7.0, "lower_mark_eV": -9.7, "upper_mark_eV": -3.2}, "H 1s": {"electrons_per_atom": 0.7, "centre_eV": -6.48, "lower_mark_eV": -9.9, "upper_mark_eV": -3.9}, "I 5p": {"electrons_per_atom": 5.5, "centre_eV": -1.91, "lower_mark_eV": -3.9, "upper_mark_eV": -0.4}}, "shares_within_0.3_eV_of_the_valence_band_top_percent": {"I 5p": 70, "Ag 4d": 27, "C 2p": 1, "the rest": 2}, "shares_within_0.3_eV_of_the_conduction_band_bottom_percent": {"C 2p": 79, "N 2p": 16, "I 5p": 1, "H 1s": 1, "the rest": 3}, "shares_of_the_highest_filled_state_percent": {"I 5p": 73, "Ag 4d": 26, "the rest": 1}, "shares_of_the_lowest_empty_state_percent": {"C 2p": 80, "N 2p": 14, "I 5p": 1, "H 1s": 1, "the rest": 4}}, "ground_state": {"method": "r²SCAN+rVV10", "program": "our DFT code", "energy_above_hull_meV_per_atom": 132, "magnetic_order": "none"}, "notes_on_the_results": {"notes": ["The remaining notes are on the crystal's structure and ground state.", "The crystal's relaxation moved far from the starting structure.", "The ground state's band edges weren't searched for again with spin–orbit coupling, so its gap with that may be too wide."]}, "run_times": {"this_property": ["Our DFT code, r²SCAN+rVV10 single point with density of states (80 atoms, 54 k-points, 180-point k-mesh for the density of states): 10 min on 16 vCPUs (AMD EPYC)."]}}